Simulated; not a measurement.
{"formula": "Ba2Ag3US6", "space_group": "C2/m", "property": "orbital make-up of the electronic states", "method": {"name": "r²SCAN+rVV10, with Löwdin's projections of the states", "program": "our DFT code", "known_error": "In our tests on 61 crystals, our DFT code and VASP agreed within 0.05 eV on a centre and 1 point on a share nine times in ten, but another choice of orbitals often changes a share by 10 to 60% of itself, and typically moves a centre by 0.1 eV, or by 0.3 for an early metal's d and 0.7 for a metal's p."}, "notes": ["Our DFT code projects the states on free atoms' orbitals, made orthogonal by Löwdin's method, and our own script averages over energy, so counts and shares are approximate.", "A shell's centre is the mean energy of the middle 80% of its filled states, over all its element's atoms, and its marks are the means around their 10% and 90% points. Its count includes its share of the bonds, so a formally empty shell has one too.", "Energies are from the valence-band top, and states are counted down to −12 eV, or −17 for Ba 5p, U 6d and S 3p. A shell may have gaps between its marks, so its centre is a mean and needn't be a level. Weight in a distant band can pull a mark far out, and the centre too.", "In reality the 5f states of U are much changed by spin–orbit coupling and by correlation, which are left out, so their figures are only a rough guide.", "The shares of the highest filled and the lowest empty state are means over any states that are degenerate with them. Those within 0.3 eV can differ, since a flatter band nearby can outweigh that state.", "The rest of the states lies in shells that aren't named, such as most elements' outer s, or in no orbital, as between the atoms. Most metals' empty p shells aren't projected on, so their neighbours' counts and shares take in part of that weight.", "The empty d shell of Ba is projected on for the shares, and not for the counts.", "The d shells of Ba and U are wide enough to take in part of the neighbours' states, so their weight in the filled states can be too high.", "These states are calculated without spin–orbit coupling, which would split Ba 5p.", "The remaining notes are on the crystal's structure and ground state.", "A partly filled 5f shell has several states in r²SCAN, and a calculation can end in one that is up to 0.1 eV per atom above the lowest, with another gap and another ranking of the magnetic orders.", "The ground state's moments on uranium are the spins alone, without the orbital moments that spin–orbit coupling brings. The real moments on uranium, and their order, may be quite different, or they may vanish.", "r²SCAN puts the filled 5f levels of uranium too high and the empty ones too low, so the real gap may be much wider than r²SCAN's.", "r²SCAN+rVV10 can choose the wrong magnetic order, or give one to a crystal that really has none."], "caution": "The crystal's structure or ground state is in some doubt; see the notes after the results.", "structure": {"cell": {"a": 7.425, "b": 14.074, "c": 6.024, "beta": 113.13}, "sites": [["Ag", "2a", 0, 0, 0], ["Ag", "4g", 0, 0.378, 0], ["Ba", "4h", 0, 0.1778, 0.5], ["U", "2d", 0, 0.5, 0.5], ["S", "4i", 0.2505, 0, 0.6996], ["S", "8j", 0.2229, 0.3605, 0.7812]], "relaxed_in": "r²SCAN+rVV10", "starting_structure": "a calculated one from the Alexandria database"}, "values": {"filled_shells": {"Ag 4d": {"electrons_per_atom": 9.8, "centre_eV": -3.54, "lower_mark_eV": -4.6, "upper_mark_eV": -1.7}, "Ba 5p": {"electrons_per_atom": 6.0, "centre_eV": -12.68, "lower_mark_eV": -13.4, "upper_mark_eV": -11.5}, "U 6d": {"electrons_per_atom": 2.7, "centre_eV": null, "lower_mark_eV": null, "upper_mark_eV": -2.0}, "U 5f": {"electrons_per_atom": 2.9, "centre_eV": -0.93, "lower_mark_eV": -2.6, "upper_mark_eV": -0.1}, "S 3p": {"electrons_per_atom": 4.9, "centre_eV": -2.51, "lower_mark_eV": -4.5, "upper_mark_eV": -0.7}}, "shares_within_0.3_eV_of_the_valence_band_top_percent": {"U 5f": 42, "S 3p": 39, "Ag 4d": 13, "Ba 5d": 2, "the rest": 3}, "shares_within_0.3_eV_of_the_conduction_band_bottom_percent": {"U 5f": 68, "S 3p": 19, "Ba 5d": 5, "Ag 4d": 2, "the rest": 6}, "shares_of_the_highest_filled_state_percent": {"S 3p": 73, "Ag 4d": 22, "Ba 5d": 2, "the rest": 3}, "shares_of_the_lowest_empty_state_percent": {"U 5f": 70, "S 3p": 17, "Ba 5d": 6, "Ag 4d": 2, "the rest": 5}}, "ground_state": {"method": "r²SCAN+rVV10", "program": "our DFT code", "energy_above_hull_meV_per_atom": 39, "magnetic_order": "antiferromagnetic", "kind_of_order_is_decided_in_this_method": false}, "notes_on_the_results": {"notes": ["Part of U 6d lies far down, among the s bands, which pull its lower mark down to −12.7 eV, and can pull its centre too, which comes out at −4.96 eV, so neither is given as a value.", "The highest energy at which Ba 5p holds most of the states is −12.58 eV, with no empty range between that and the next filled states.", "The remaining notes are on the crystal's structure and ground state.", "The magnetic order is undecided, since the lowest states are too close to rank with confidence.", "The gap depends on the order: in r²SCAN+rVV10 and on the same k-points, another state, with a net moment of 1.0 μB per formula unit, has a gap that is 0.09 eV narrower."]}, "run_times": {"this_property": ["Our DFT code, r²SCAN+rVV10 single point with density of states, 2 runs (24 atoms, 60 k-points, 350-point k-mesh for the density of states, spin-polarised): 16 to 59 min each on 16 vCPUs (Intel Xeon).", "Of these, the runs added for the analysis of the shells (methods run: r²SCAN+rVV10) used 4.4 vCPU-hours.", "Of these, the runs added for the analysis of the band edges (methods run: r²SCAN+rVV10) used 16 vCPU-hours.", "A calculation may also rest on runs that weren't added for it."]}}